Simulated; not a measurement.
{"formula": "AgPN2", "space_group": "I-42d", "property": "refractive index and optical absorption", "method": {"name": "r²SCAN by independent particles, moved to HSE06's gap, without excitons, local fields, phonons or spin–orbit coupling", "program": "dft", "known_error": "In our tests on 54 crystals with direct gaps over 1.2 eV, it missed the refractive index measured below the gap by 3% on average, while Abbe numbers were about a quarter too high, and absorption near the edge was often only half the measured."}, "notes": ["The onsets share the error of HSE06's gap. In our tests on 80 compounds of Cu or Ag, HSE06 missed the measured gap by 0.35 eV on average, and was usually too narrow.", "The remaining notes are on the crystal's structure and ground state.", "The gap in r²SCAN is typically 20 to 30% too narrow, by our tests."], "caution": "Some of these results are doubtful; see the notes after them.", "values": {"refractive_index_at_long_wavelengths": 2.25, "electronic_permittivity": 5.07, "refractive_index_at_589_nm": 2.3, "refractive_index_at_589_nm_by_polarisation": {"across c": 2.32, "along c": 2.27}, "birefringence_at_long_wavelengths": 0.037, "birefringence_at_589_nm": 0.042, "abbe_number": 34, "onset_of_direct_absorption_at_1_per_μm_eV": 4.39, "onset_above_band_gap_eV": 1.03, "onset_of_direct_absorption_at_10_per_μm_eV": 5.01, "direct_absorption_at_589_nm_per_μm": 0, "efficiency_of_an_ideal_solar_cell_0.5_μm_thick_by_direct_absorption_percent": 0.0}, "structure": {"cell": {"a": 4.868, "c": 7.447}, "sites": [["Ag", "4a", 0, 0, 0], ["P", "4b", 0, 0, 0.5], ["N", "8d", 0.3785, 0.25, 0.125]], "relaxed_in": "r²SCAN", "starting_structure": "a calculated one from the Alexandria database"}, "ground_state": {"method": "r²SCAN", "program": "dft", "energy_above_hull_meV_per_atom": 114, "magnetic_order": "none"}, "notes_on_the_results": {"notes": ["Every transition is moved up by 1.06 eV, which makes the least direct gap 4.16 eV, as in HSE06. The band gap in HSE06 is 3.37 eV, and without phonons nothing is absorbed between the two.", "The transition across r²SCAN's least direct gap, at Γ, is weak: its Kane energy 2|p|²/m is 0.41 eV, as a mean over polarisations (0.62 across c and 0.00 along c). That is summed over the 2 transitions within about 0.03 eV of the lowest. The first transition at that point whose mean Kane energy is 1 eV or more lies 1.25 eV higher.", "Some polarisation reaches 1 per μm at 4.31 eV, and at 4.46 eV all of them do, a spread of 0.15 eV. By axis, it is first reached at 4.46 eV across c and 4.31 eV along c.", "Up to 11 eV, the mean ε₂, smoothed, has peaks of 6.4 at 7.1 eV, 7.6 at 8.0 eV and 7.6 at 10.5 eV.", "Spin–orbit coupling, which is left out, narrows the band gap by 0.07 eV, and may move the onsets by as much."]}, "run_times": {"this_property": ["HSE06 single point with band energies (8 atoms, 5×5×5 k-mesh, bands at 6 k-points): 16 s on 16 vCPUs (AMD EPYC).", "r²SCAN single point with independent-particle optics, 2 runs (8 atoms, 200 k-points): 7 s (1 k-point for the optics, 13 empty bands) and 66 s (22 empty bands) on 4 vCPUs (AMD EPYC).", "Together these used 9.1 vCPU-minutes."]}}